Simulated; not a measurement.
{"material": "amorphous Ta₉₄Al₆ oxide", "nominal_atomic_percent": {"Al": 1.74, "O": 70.93, "Ta": 27.33}, "how_its_cells_were_made": "The learned potential PET-MAD-S 1.6 cooled 6 melts of about 102 atoms (starting temperature 4100 to 4500 K) at 90 to 98 K/ps, with its pressure corrected to DFT's, to 45% of their starting temperature, and then to 300 K in a few ps. VASP, in r²SCAN+rVV10 without spin, then relaxed each glass's atoms and volume at 0 K. Springs kept the hot anions from pairing. So fast a quench leaves more disorder than a real glass has, and the composition may really crystallise or unmix.", "cell": "Number 2 of 6. One cell's values scatter about the glass's.", "atoms_in_the_cell": {"Al": 2, "O": 73, "Ta": 28}, "structure": {"method": "A learned potential's quench, last relaxed in r²SCAN+rVV10 by our DFT code.", "cubic_cell_side_angstrom": 11.227, "positions_angstrom": {"Al": [[10.74, 6.42, 11.05], [8.65, 2.5, 0.34]], "O": [[6.58, 2.94, 2.64], [10.96, 4.05, 8.43], [9.24, 6.1, 10.24], [9.82, 4.16, 5.78], [6.5, 0.37, 7.64], [9.79, 6.33, 7.56], [2.76, 2.88, 7.48], [7.05, 7.32, 8.29], [2.61, 8.9, 8.29], [4.54, 2.06, 0.09], [5.51, 5.43, 3.41], [0.91, 1.62, 9.18], [8.51, 4.04, 1.15], [1.68, 2.14, 4.45], [2.53, 5.75, 0.53], [3.83, 7.4, 9.83], [3.13, 6.05, 5.4], [5.08, 4.63, 7.17], [2.71, 6.24, 3.07], [0.75, 6.28, 9.67], [3.32, 11.2, 9.04], [1.23, 3.22, 0.47], [1.26, 11.03, 7.12], [5.39, 10.96, 10.25], [9.97, 2.29, 10.4], [1.11, 4.66, 6.09], [0.84, 7.85, 3.52], [10.02, 0.36, 8.06], [7.75, 5.02, 6.94], [2.41, 5.51, 8.04], [5.61, 2.48, 8.75], [8.04, 9.36, 1.43], [3.33, 0.62, 2.46], [11.13, 0.26, 4.41], [6.15, 10.03, 5.54], [5.8, 8.51, 10.86], [3.55, 9.75, 0.15], [10.9, 7.98, 0.6], [1.97, 9.49, 5.24], [10.51, 6.42, 4.75], [1.05, 7.15, 6.48], [10.37, 10.06, 2.51], [5.78, 11.14, 1.65], [3.95, 4.46, 9.85], [7.11, 2.28, 10.74], [3.08, 3.43, 2.41], [3.85, 0.66, 6.47], [8.07, 0.42, 3.92], [2.19, 0.7, 0.15], [6.89, 4.62, 9.34], [8.37, 2.6, 8.11], [5.33, 9.14, 8.05], [10.67, 9.14, 5.69], [5.23, 7.52, 5.51], [10.0, 2.53, 3.81], [9.03, 8.86, 10.19], [8.12, 5.21, 3.8], [7.86, 7.42, 5.67], [6.47, 2.37, 6.02], [0.82, 4.6, 3.61], [11.22, 2.15, 6.67], [8.22, 11.17, 9.78], [5.25, 1.13, 4.08], [8.14, 9.46, 7.33], [8.45, 1.23, 1.58], [7.22, 6.65, 1.47], [3.94, 3.38, 5.06], [10.78, 10.87, 11.01], [11.04, 1.39, 1.71], [11.18, 5.4, 1.17], [5.76, 4.6, 0.77], [11.01, 9.01, 8.31], [5.11, 8.12, 2.67]], "Ta": [[6.67, 3.51, 7.45], [3.98, 0.26, 0.7], [8.91, 5.84, 5.37], [3.34, 2.15, 3.67], [2.79, 5.94, 9.9], [0.54, 1.46, 11.19], [5.59, 0.56, 5.95], [9.33, 9.9, 8.63], [4.18, 9.33, 9.51], [4.44, 6.77, 3.88], [0.36, 9.59, 4.25], [8.15, 5.96, 8.73], [9.85, 9.47, 0.62], [1.27, 6.31, 4.53], [3.36, 4.4, 6.53], [0.03, 3.15, 5.08], [6.78, 1.09, 2.73], [1.55, 4.63, 1.69], [7.16, 4.8, 2.17], [6.52, 8.45, 6.6], [1.22, 9.06, 7.07], [6.46, 8.35, 1.29], [2.35, 1.02, 7.91], [5.44, 3.54, 10.55], [0.37, 5.64, 7.76], [6.65, 0.81, 9.44], [9.88, 0.77, 3.1], [10.21, 2.19, 8.36]]}}, "density": {"method": "The volume that VASP's r²SCAN+rVV10 gave after the learned potential's quench.", "known_error": "It was 4% from the measured density (root mean square) in 45 oxide glasses and dense films.", "g_per_cm3": 7.38}, "thermal_conductivity": {"method": "Calculated by the harmonic theory of Allen and Feldman, in r²SCAN+rVV10 without spin, by our plane-wave PAW DFT code. That relaxed the cell's atoms again at its volume, to 0.003 eV/Å, and found its force constants by perturbation theory, at 500 eV and Γ. They were interpolated to 4×4×4 wavevectors, with the long-ranged forces of the Born charges. A mode's diffusivity sums its couplings to the others by the heat flux, and we gave that sum's delta function a Gaussian's standard deviation of 1.1 meV, which is four spacings of the lower half of the modes. The modes have Bose–Einstein statistics, and the structure is frozen at every temperature. Anharmonicity, the long free paths of sound waves, any electrons' heat and a film's interfaces are left out.", "known_error": "It usually reads low, and it failed its check on films. For about 55 bulk oxide glasses at room temperature, it gave a median 0.8 of the measured value, and 0.65 to 1.1 for eight in ten. About a quarter of those were measured as diffusivities, which we multiplied by our own heat capacities. For 19 oxide and nitride films the median was 0.8 too, but that range was 0.5 to 1.6, and it predicted the changes between one laboratory's films no better than assuming none. In–Zn and In–Ga–Zn oxides read 0.45 to 0.75, and no oxide of Hf or Zr could be checked. Other temperatures are nearly unchecked, and the cold values can be much lower still, as Si₃N₄'s was at 100 K.", "at_300_k_w_per_m_k": 0.707, "along_x_y_and_z_at_300_k_w_per_m_k": [0.731, 0.726, 0.663], "by_temperature_w_per_m_k": {"100 K": 0.365, "150 K": 0.495, "200 K": 0.588, "250 K": 0.656, "300 K": 0.707, "400 K": 0.775, "500 K": 0.815, "600 K": 0.84}}, "dielectric_response": {"method": "Perturbation theory in r²SCAN+rVV10 by our DFT code, on a shifted 2×2×2 mesh, with the ions' part from the harmonic modes at Γ. One soft mode can dominate that part in a cell.", "known_error": "These weren't themselves checked against measurements. In 356 oxide cells both constants were a median 2% above those of a method in VASP, whose static constant erred by about 25% against measured oxides. That one was 1.6 to 1.8 times too high for five of nine films with much La or Zr, and only 0.4 to 0.6 of the four highest measured constants, those of Nb₂O₅, SrTa₂O₆, LaLuO₃ and a bismuth borate.", "electronic_dielectric_constant": 4.25, "static_dielectric_constant": 19.3, "mean_born_charges_e": {"Al": 3.33, "O": -2.49, "Ta": 6.25}}, "run_times": ["r²SCAN+rVV10 relaxation, perturbation theory with a field and Allen–Feldman sums in our DFT code (103 atoms): 608 s on 16 vCPUs (AMD EPYC)."]}